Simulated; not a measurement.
{"formula": "Cm3Ta2N6", "space_group": "I4/mmm", "property": "relaxed structure and formation energy", "method": {"name": "r²SCAN", "program": "dft", "known_error": "On compounds of Pa to Cm in our tests, with or without rVV10, it missed over 50 measured formation enthalpies by 0.07 to 0.08 eV per atom and 147 volumes by 2.2% on average."}, "notes": ["DFT took every step of the relaxation. No distortion of lower symmetry was looked for, except any that an order of spins or orbitals brings, so the crystal may be unstable against one.", "The values with spin–orbit coupling rest on a further run, with no atom moved and the spins started along c. All the others leave it out. With Pa to Cm we haven't tested the coupling's effect on the formation energy against measurement, and it can differ much between functionals and between programs.", "The hull is built from a list of measured and predicted phases of these elements, in the same method. Most of those were relaxed by a learned potential and then loosely by DFT, which in a few left the potential's cell as it was.", "In our tests the cohesive energies of 22 transition metals missed by 0.4 eV per atom on average, and a compound carries its elements' errors in proportion.", "In our tests the cohesive energies of Th to Cm missed by up to 1 eV per atom.", "The density takes Cm's mass number as 247.", "The states at the Fermi level are averaged over about 0.1 eV.", "A label such as Cm1 counts that element's sites, in the structure's order.", "Our list of phases has no other structure of this formula, so none was compared.", "Nearly all the compounds of Cm from which the hull is built are copies of like elements' compounds, so a missing competing phase is likelier than usual.", "Curium has no stable isotope, so this crystal is radioactive.", "r²SCAN can choose the wrong magnetic order in a metal."], "values": {"formation_energy_eV_per_atom": -1.495, "energy_above_hull_meV_per_atom": 11, "cohesive_energy_eV_per_atom": 6.59, "band_gap_eV": 0.0, "states_at_fermi_level_per_eV_per_atom": 0.1, "unenhanced_sommerfeld_coefficient_mJ_per_K2_per_mol_of_atoms": 0.24, "density_g_per_cm3": 12.54, "volume_Å3_per_atom": 14.29, "magnetic_order": "antiferromagnetic", "kind_of_order_is_decided_in_this_method": true, "net_moment_μB_per_formula_unit": 0.0, "formation_energy_with_spin_orbit_eV_per_atom": -1.478, "band_gap_with_spin_orbit_eV": 0.0, "states_at_fermi_level_with_spin_orbit_per_eV_per_atom": 0.11, "dimensions_of_bonding": 3, "is_polar": false, "nearest_neighbours_Å": {"Ta–N": 1.94, "Cm–N": 2.32}, "neighbours": {"Cm1": "8 N at 2.60 Å and 8 Ta at 3.46 Å [CmN₈ cube]", "Cm2": "9 N (1 at 2.32, 4 at 2.74 and 4 at 2.87 Å) and 4 Ta at 3.23 Å", "Ta": "5 N (1 at 1.94 and 4 at 2.04 Å) and 8 Cm (4 at 3.23 and 4 at 3.46 Å)", "N1": "1 Ta at 1.94 Å and 5 Cm (1 at 2.32 and 4 at 2.87 Å)", "N2": "2 Ta at 2.04 Å (162° apart) and 4 Cm (2 at 2.60 and 2 at 2.74 Å)"}, "shortest_distances_of_other_pairs_Å": {"Cm–Cm": 3.5, "Ta–Ta": 3.93}, "lowest_mixture_of_other_formulas": [{"formula": "CmTa2N4", "space_group": "Cmcm", "share_of_atoms": 0.636, "formation_energy_eV_per_atom": -1.469, "structure_is_by_analogy": true}, {"formula": "CmN", "space_group": "Fm-3m", "share_of_atoms": 0.364, "formation_energy_eV_per_atom": -1.573, "structure_is_by_analogy": true}], "energy_above_that_mixture_meV_per_atom": 11}, "structure": {"cell": {"a": 4.021, "c": 19.441}, "sites": [["Cm", "2a", 0, 0, 0], ["Cm", "4e", 0, 0, 0.1799], ["Ta", "4e", 0, 0, 0.399], ["N", "4e", 0, 0, 0.2994], ["N", "8g", 0, 0.5, 0.0844]], "relaxed_in": "r²SCAN", "before_relaxation": {"source": "a guess, made by putting other elements into another crystal's structure, with its cell estimated from like compounds, by learned potentials and a fit to DFT's volumes", "space_group": "I4/mmm", "cell": {"a": 3.996, "c": 19.591}, "sites": [["Cm", "2a", 0, 0, 0], ["Cm", "4e", 0, 0, 0.1832], ["Ta", "4e", 0, 0, 0.4004], ["N", "4e", 0, 0, 0.301], ["N", "8g", 0, 0.5, 0.0795]]}}, "notes_on_the_results": {"notes": ["Through its 8 N, Cm1 shares faces with 2 Cm, edges with 4 Cm and 8 Ta, and corners with 8 Cm. Through its 9 N, Cm2 shares faces with 5 Cm and 4 Ta, edges with 4 Cm, and corners with 8 Cm and 1 Ta. Through its 5 N, Ta shares faces with 4 Cm, edges with 4 Cm, and corners with 1 Cm and 4 Ta (Ta–N–Ta 162°).", "The formation energy is relative to antiferromagnetic distorted double hcp Cm, bcc Ta and N₂ molecules.", "The relaxed crystal is itself among the listed phases, one built by analogy with a form of Ce₃Ta₂N₆.", "Its electrons could fill whole bands, but these overlap the next by at least 1.43 eV."]}, "run_times": {"relaxation_and_ground_state": ["r²SCAN single point, 7 runs (spin-polarised): from 20 s (11 atoms, 64 k-points) to 85 s (22 atoms, 100 k-points, light settings) on 4 vCPUs (Intel Xeon), summing to 6.4 min.", "r²SCAN single point, 7 runs (spin-polarised): from 14 s (22 atoms, 100 k-points, light settings) to 43 s (22 atoms, 288 k-points) on 16 vCPUs, summing to 2.9 min.", "r²SCAN relaxation, 3 runs (spin-polarised): from 64 s (11 atoms, 243 k-points, 5 steps) to 3.1 min (22 atoms, 128 k-points, 5 steps) on 16 vCPUs (Intel Xeon), summing to 6.1 min.", "r²SCAN single point with band energies (22 atoms, 288 k-points, bands at 141 k-points, spin-polarised): 2.1 min on 16 vCPUs (Intel Xeon).", "r²SCAN single point with density of states (22 atoms, 75 k-points, 600-point k-mesh for the density of states, spin-polarised): 57 s on 16 vCPUs (Intel Xeon).", "r²SCAN+SOC single point with density of states (22 atoms, 75 k-points, 600-point k-mesh for the density of states): 9.8 min on 16 vCPUs (Intel Xeon).", "Together these used 6.3 vCPU-hours."]}}